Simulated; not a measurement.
{"formula": "Y4Pt9Al24", "space_group": "P-1", "property": "relaxed structure and formation energy", "method": {"name": "r²SCAN", "program": "dft", "known_error": "On alloys and other crystals with few anions or none in our tests, it missed measured formation enthalpies by 0.05 eV per atom and volumes by 1.5% on average. Its competing phases and elements may have used any of our builds. Put on one zero, their energies agreed within 0.13 meV per atom in nine of ten, but about one magnetic run in fifty ended in another state."}, "notes": ["A learned potential took the relaxation's first steps, and DFT finished it. No distortion of lower symmetry was looked for, except any that an order of spins or orbitals brings, so the crystal may be unstable against one.", "The values with spin–orbit coupling rest on a further run, with no atom moved. All the others leave it out.", "The hull is built from a list of measured and predicted phases of these elements, in the same method. Most of those were relaxed by a learned potential and then loosely by DFT, which in a few left the potential's cell as it was.", "In our tests the cohesive energies of 22 transition metals missed by 0.4 eV per atom on average, and a compound carries its elements' errors in proportion.", "The states at the Fermi level are averaged over about 0.1 eV.", "A label such as Y1 counts that element's sites, in the structure's order.", "The formation energy is relative to hcp Y (ferromagnetic in r²SCAN, unlike the real metal; the moments lower that metal by about 40 meV per Y atom), fcc Pt and fcc Al.", "Our list of phases has no other structure of this formula, so none was compared."], "structure": {"cell": {"a": 7.491, "b": 7.492, "c": 13.116, "alpha": 79.08, "beta": 84.55, "gamma": 60.12}, "sites": [["Y", "2i", 0.0014, 0.7322, 0.8079], ["Y", "2i", 0.332, 0.0623, 0.8079], ["Pt", "1a", 0, 0, 0], ["Pt", "2i", 0.0079, 0.1126, 0.6384], ["Pt", "2i", 0.3254, 0.4542, 0.6374], ["Pt", "2i", 0.3284, 0.3284, -0.0001], ["Pt", "2i", 0.3332, 0.2048, 0.3615], ["Al", "2i", -0.0006, 0.8141, 0.5588], ["Al", "2i", 0.0001, 0.6482, 0.0547], ["Al", "2i", 0.0068, 0.5558, 0.3303], ["Al", "2i", 0.1313, 0.8073, 0.1848], ["Al", "2i", 0.3334, 0.1469, 0.5588], ["Al", "2i", 0.3325, 0.5207, 0.4392], ["Al", "2i", 0.3331, 0.6819, 0.9548], ["Al", "2i", 0.3344, 0.8821, 0.3304], ["Al", "2i", 0.3336, 0.9817, 0.0547], ["Al", "2i", 0.336, 0.3986, 0.1834], ["Al", "2i", 0.3404, 0.7699, 0.6682], ["Al", "2i", 0.4591, 0.3971, 0.8162]], "relaxed_in": "r²SCAN", "before_relaxation": {"source": "a guess, made by putting other elements into another crystal's structure, and relaxing or resizing it with learned potentials", "space_group": "P-1", "cell": {"a": 7.504, "b": 7.504, "c": 13.091, "alpha": 79.02, "beta": 84.53, "gamma": 60.11}, "sites": [["Y", "2i", 0.0011, 0.7322, 0.8074], ["Y", "2i", 0.3322, 0.0628, 0.8074], ["Pt", "1a", 0, 0, 0], ["Pt", "2i", 0.0089, 0.1117, 0.6384], ["Pt", "2i", 0.3252, 0.4539, 0.6377], ["Pt", "2i", 0.3279, 0.328, 0.0001], ["Pt", "2i", 0.333, 0.2041, 0.3617], ["Al", "2i", 0.0004, 0.8137, 0.5585], ["Al", "2i", 0.0013, 0.6486, 0.0538], ["Al", "2i", 0.008, 0.5556, 0.3314], ["Al", "2i", 0.131, 0.8074, 0.1847], ["Al", "2i", 0.3334, 0.1471, 0.5585], ["Al", "2i", 0.3331, 0.5202, 0.4393], ["Al", "2i", 0.334, 0.681, 0.9546], ["Al", "2i", 0.3341, 0.8805, 0.3315], ["Al", "2i", 0.3336, 0.9805, 0.0538], ["Al", "2i", 0.3353, 0.3989, 0.1833], ["Al", "2i", 0.342, 0.7685, 0.6679], ["Al", "2i", 0.4595, 0.3962, 0.8167]]}}, "values": {"formation_energy_eV_per_atom": -0.993, "energy_above_hull_meV_per_atom": 0, "cohesive_energy_eV_per_atom": 5.15, "band_gap_eV": 0.0, "states_at_fermi_level_per_eV_per_atom": 0.19, "unenhanced_sommerfeld_coefficient_mJ_per_K2_per_mol_of_atoms": 0.45, "density_g_per_cm3": 7.31, "volume_Å3_per_atom": 16.94, "magnetic_order": "none", "formation_energy_with_spin_orbit_eV_per_atom": -0.99, "band_gap_with_spin_orbit_eV": 0.0, "states_at_fermi_level_with_spin_orbit_per_eV_per_atom": 0.19, "dimensions_of_bonding": 3, "is_polar": false, "nearest_neighbours_Å": {"Pt–Al": 2.5, "Y–Al": 3.06}, "neighbours": {"Y1 and Y2": "11 Al at 3.06 to 3.21 Å and 3 Pt at 3.28 to 3.32 Å", "Pt1 and Pt4": "8 Al at 2.54 to 2.62 Å", "Pt2, Pt3 and Pt5": "8 Al at 2.50 to 2.75 Å and 2 Y at 3.28 to 3.32 Å", "Al1 and Al5": "4 Pt at 2.54 to 2.68 Å, 6 Al at 2.89 to 2.94 Å and 1 Y at 3.21 Å", "Al2 and Al9": "3 Pt at 2.54 to 2.60 Å, 5 Al at 2.75 to 2.87 Å and 3 Y at 3.06 to 3.18 Å", "Al3, Al8 and Al11": "3 Pt at 2.52 to 2.54 Å, 5 Al at 2.81 to 2.91 Å and 2 Y at 3.09 to 3.10 Å", "Al4, Al10 and Al12": "2 Pt at 2.50 to 2.58 Å, 6 Al at 2.65 to 2.87 Å and 2 Y at 3.08 to 3.12 Å", "Al6": "4 Pt (1 at 2.55, 1 at 2.74 and 2 at 2.75 Å) and 6 Al at 2.81 to 2.96 Å", "Al7": "3 Pt (1 at 2.57 and 2 at 2.62 Å), 5 Al (1 at 2.76, 1 at 2.80 and 3 at 2.81 Å) and 2 Y at 3.12 Å"}, "lowest_mixture_of_other_formulas": [{"formula": "YPtAl4", "space_group": "Cmcm", "share_of_atoms": 0.54, "formation_energy_eV_per_atom": -0.786, "structure_is_by_analogy": true}, {"formula": "Y2Pt9Al16", "space_group": "Immm", "share_of_atoms": 0.243, "formation_energy_eV_per_atom": -1.058, "structure_is_by_analogy": true}, {"formula": "PtAl2", "space_group": "Fm-3m", "share_of_atoms": 0.216, "formation_energy_eV_per_atom": -0.966, "structure_is_from": "the Materials Project"}], "energy_above_that_mixture_meV_per_atom": -102}, "notes_on_the_results": {"notes": ["The relaxed crystal is itself among the listed phases, one built by analogy with a form of Tb₄Pt₉Al₂₄.", "No lower state came from starting with parallel spins."]}, "run_times": {"relaxation_and_ground_state": ["The learned potential PET-MAD, first guess at the structure, which DFT may not use (37 atoms): 10 s on 4 vCPUs (AMD EPYC).", "r²SCAN single point, 5 runs (37 atoms): from 9 s (18 k-points, spin-polarised) to 77 s (168 k-points) on 16 vCPUs, summing to 2.7 min.", "r²SCAN relaxation (37 atoms, 75 k-points, 5 steps): 21 s on 16 vCPUs (AMD EPYC).", "r²SCAN single point with band energies (37 atoms, 108 k-points, bands at 266 k-points): 39 s on 16 vCPUs (AMD EPYC).", "r²SCAN single point with density of states (37 atoms, 32 k-points, 256-point k-mesh for the density of states): 55 s on 16 vCPUs (Intel Xeon).", "r²SCAN+SOC single point with density of states (37 atoms, 32 k-points, 256-point k-mesh for the density of states): 2.6 min on 16 vCPUs (Intel Xeon).", "Together these used 1.9 vCPU-hours."]}}